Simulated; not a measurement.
{"formula": "Al10Ge2O19", "space_group": "Cmc2_1", "property": "surface energy and band edges", "of": {"face": "(0 2 1)", "terminations": ["AlO2 (out of Al2O2), with Al2O4 at 0.95 Å beneath it as cut", "Al (out of Al2O2), with 3 O at 0.40 Å beneath it as cut"]}, "method": {"name": "r²SCAN on a slab", "program": "dft"}, "notes": ["The cut shares one plane's atoms unevenly between the two sides, and a face that ends in a whole plane can have very different values.", "The cut breaks 11.0 Al–O (1.83 to 2.04 Å) and 1.0 Ge–O (2.13 Å) bonds per nm², for the two new faces together.", "The slab's two sides differ, so its energy and stress are their means, and any pair of numbers is in the order of the terminations.", "The slab is bare and stoichiometric. A learned potential (PET-OMat) chose its cut.", "The remaining notes are on the crystal's structure and ground state.", "The gap in r²SCAN is typically 20 to 30% too narrow, by our tests."], "caution": "Some of these results are doubtful; see the notes after them.", "structure": {"cell": {"a": 5.866, "b": 30.504, "c": 7.754}, "sites": [["Al", "4a", 0, 0.0236, 0], ["Al", "4a", 0, 0.0986, 0.3449], ["Al", "4a", 0, 0.2767, 0.0299], ["Al", "4a", 0, 0.3557, 0.3635], ["Al", "4a", 0, 0.4016, 0.8438], ["Al", "4a", 0, 0.4716, 0.5138], ["Al", "8b", 0.2431, 0.4411, 0.1712], ["Al", "8b", 0.2472, 0.3147, 0.6992], ["Ge", "4a", 0, 0.118, 0.9658], ["Ge", "4a", 0, 0.2552, 0.3871], ["O", "4a", 0, 0.0257, 0.6053], ["O", "4a", 0, 0.0758, 0.1267], ["O", "4a", 0, 0.0982, 0.7579], ["O", "4a", 0, 0.1535, 0.2719], ["O", "4a", 0, 0.2254, 0.139], ["O", "4a", 0, 0.282, 0.5899], ["O", "4a", 0, 0.3033, 0.2409], ["O", "4a", 0, 0.3428, 0.8011], ["O", "4a", 0, 0.4022, 0.2446], ["O", "4a", 0, 0.4275, 0.6506], ["O", "4a", 0, 0.4753, 0.0988], ["O", "8b", 0.2447, 0.1524, 0.9885], ["O", "8b", 0.2468, 0.0893, 0.4586], ["O", "8b", 0.2463, 0.2764, 0.8996], ["O", "8b", 0.249, 0.468, 0.3876]], "relaxed_in": "r²SCAN", "starting_structure": "a calculated one from the Materials Project", "slab": {"atoms": 186, "thickness_A": 20.7, "surface_cell": {"a": 5.87, "b": 17.36, "gamma": 99.7}}}, "values": {"mean_surface_energy_J_per_m2": null, "ionisation_energy_eV": null, "electron_affinity_eV": null}, "ground_state": {"method": "r²SCAN", "program": "dft", "energy_above_hull_meV_per_atom": 67, "magnetic_order": "none"}, "notes_on_the_results": {"notes": ["As cut, the slab has an electric field inside, from a polar cut or from charge that passes between its sides, and it wasn't relaxed. Another termination of this face needn't have one. Such a field tilts a slab's levels, and makes its energy depend on its thickness. So its figures are unreliable, and none is given as a value."], "on_the_method": {"known_error": "None applies, since it gives no value."}}, "run_times": {"this_property": ["The learned potential PET-OMat, first guess at the structure, which DFT may not use (62 atoms): 29 s on 4 vCPUs (AMD EPYC).", "The learned potential PET-OMat, screening and relaxations of candidate slabs, 6 runs: from 4.2 min (at most 128 atoms, 1 face) to 12 min (at most 200 atoms, 7 faces) on 16 vCPUs, summing to 45 min.", "r²SCAN single point, 20 runs: from 14 s (62 atoms, 24 k-points) to 12 min (186 atoms, 40 k-points, cell with vacuum) on 16 vCPUs (AMD EPYC), summing to 74 min.", "r²SCAN single point (62 atoms, 6 k-points, cell with vacuum): 39 s on 4 vCPUs (AMD EPYC).", "r²SCAN single point, 2 runs (62 atoms): 29 s (32 k-points) and 5.2 min (400 k-points) on 16 vCPUs.", "r²SCAN single point, 2 runs (62 atoms): 7 s (350 k-points) and 7 s (360 k-points) on one H100 GPU.", "r²SCAN single point, 2 runs: 71 s (62 atoms, 30 k-points) and 3.0 min (124 atoms, 6 k-points, cell with vacuum) on 4 vCPUs (Intel Xeon 6975P-C).", "r²SCAN relaxation in a fixed cell (124 atoms, 6 k-points, cell with vacuum, 7 steps): 6 s on one H100 GPU.", "r²SCAN relaxation in a fixed cell, 3 runs (cell with vacuum): from 24 s (62 atoms, 9 k-points, 7 steps) to 2.7 min (186 atoms, 6 k-points, 7 steps) on 16 vCPUs (AMD EPYC), summing to 4.3 min.", "r²SCAN single point with band energies, 3 runs: from 13 s (62 atoms, 15 k-points, bands at 1 k-point) to 4.4 min (186 atoms, 6 k-points, bands at 14 k-points, cell with vacuum) on 16 vCPUs (AMD EPYC), summing to 6.6 min.", "HSE06 single point (62 atoms, 15 k-points): 34 s on 32 vCPUs (AMD EPYC).", "HSE06 single point, 2 runs (cell with vacuum): 64 s (62 atoms, 6 k-points) and 95 s (124 atoms, 2 k-points) on 16 vCPUs (AMD EPYC).", "Together these used 38 vCPU-hours and 20 s of an H100.", "These runs were for 8 cuts of its faces together."]}}